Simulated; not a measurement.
{"formula": "HoNi4As2", "space_group": "P4_2/mnm", "property": "electron–phonon coupling and superconductivity", "method": {"name": "Harmonic phonons and their coupling to the electrons by linear response in r²SCAN, without spin–orbit coupling, and then the isotropic Eliashberg equations, with an assumed μ* of 0.13, the conventional value (arXiv:cond-mat/9604124), which we take at the phonons' root mean square energy", "program": "our DFT code", "known_error": "In our tests on 39 superconductors it gave 0.3 to 5.5 times the measured transition temperature, and typically 1.3 times, on 20 its λ was typically 1.5 times the value inferred from experiment, and a few metals that hardly superconduct, or don't, got transitions of up to 12 K, but no crystal in those tests has 4f moments."}, "notes": ["The mesh of phonons stands for a supercell 13 Å wide. The electrons' smearing of 0.4 eV, with which the phonons were calculated, can hide a weak charge-density wave. For the sums over the Fermi surface, the phonons and their coupling were interpolated onto a much denser mesh.", "With an eighth of the points on the mesh for the Fermi surface, λ comes out within 1%. The full mesh's density of states is within 3% of the converged one. The phonons' own mesh wasn't refined. At q = (0.5, 0, 0) and q = (0.5, 0, 0.5) in the reciprocal axes of the cell that is given, where a distortion would double the primitive cell, the phonons are merely interpolated, so an instability there could be missed.", "The 4f moments of Ho, which would break the pairs and could remove any transition, are left out.", "A transition temperature of zero means that none was found down to 0.1 K.", "The remaining notes are on the crystal's structure and ground state.", "Ho is calculated as trivalent, with its 4f electrons held in the core, so their moment and levels are left out. Its PAW file is pslibrary's, regenerated with an added f projector that was set by agreement with VASP."], "caution": "Some of these results are doubtful; see the notes after them.", "values": {"electron_phonon_coupling_lambda": 0.25, "lambda_by_the_element_that_moves": {"Ho": 0.04, "Ni": 0.15, "As": 0.06}, "three_lowest_branches_share_of_lambda_percent": 11, "most_strongly_coupled_share_of_the_zone_that_gives_half_of_lambda_percent": 44, "superconducting_temperature_without_4f_moments_K": 0.0, "superconducting_temperature_at_other_mu_star_without_4f_moments_K": {"0.10": 0, "0.16": 0}, "superconducting_temperature_anisotropic_without_4f_moments_K": 0.0, "sommerfeld_coefficient_with_phonon_enhancement_mJ_per_K2_per_mol_of_formula_units": 13, "states_of_both_spins_at_fermi_level_per_eV_per_atom": 0.61, "plasma_energy_eV": 2.9, "root_mean_square_fermi_speed_1e6_m_per_s": 0.27, "coupling_weighted_logarithmic_mean_phonon_energy_meV": 17, "coupling_weighted_root_mean_square_phonon_energy_meV": 20, "lambda_times_mean_square_phonon_energy_meV2": 95, "phonon_energy_below_which_half_of_lambda_lies_meV": 18, "highest_phonon_energy_meV": 35}, "structure": {"cell": {"a": 7.184, "c": 3.728}, "sites": [["Ho", "2a", 0, 0, 0], ["Ni", "8i", 0.1541, 0.5878, 0], ["As", "4f", 0.2818, 0.2818, 0]], "relaxed_in": "r²SCAN", "starting_structure": "a calculated one from the Materials Project"}, "ground_state": {"method": "r²SCAN", "program": "our DFT code", "energy_above_hull_meV_per_atom": 2, "magnetic_order_without_4f_moments": "none"}, "notes_on_the_results": {"notes": ["The density of states is averaged over much less than 0.1 eV, and a mean over that range differs from it."]}, "run_times": {"this_property": ["Our DFT code, r²SCAN single point, 2 runs (14 atoms): 7 s (48 k-points) and 44 s (448 k-points) on 4 vCPUs.", "Our DFT code, r²SCAN relaxation (14 atoms, 192 k-points, 2 steps): 5 s on 16 vCPUs (AMD EPYC).", "Our DFT code, r²SCAN DFPT electron–phonon coupling with its ground state, Boltzmann resistivity and Eliashberg equations (14 atoms, 216 k-points, 8-point q-mesh, 4,096-point fine k- and q-mesh): 38 min on 60 vCPUs (AMD EPYC).", "Together these used 38 vCPU-hours."]}}